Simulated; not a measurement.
{"material": "amorphous Hf₀.₉Al₀.₁O₁.₉₅ on InAlAs₂", "family": "amorphous insulators on silicon, germanium and other cubic channels", "design": {"channel": "InAlAs2", "host": "Hf", "guest": "Al", "share": 0.1, "nitrogen": 0}, "what": "one periodic stack of amorphous Hf₀.₉Al₀.₁O₁.₉₅ and InAlAs₂(001), with two interfaces", "formula": "Al28Hf40In24As40O98", "method": "A stack is periodic, with two abrupt interfaces on InAlAs₂(001), and has no native oxide, interlayer, hydrogen or fixed charge. Both of the channel's faces end in Al and In. The insulator has just enough extra anions to take the electrons of the faces' cut bonds. The channel is an unstrained, ordered cell of eight atoms, and not a random alloy. The insulator was melted and quenched between the faces by the learned potential PET-MAD, with every mass set to 25 u, under restraints that keep the channel whole, its back bonds free of anions, the anions apart and the film unpolarised. Then r²SCAN relaxed it for up to about eight steps at one k-point, with the channel's inner planes held, and lined up the two sides by the potentials at their atoms. The insulator's edges are medians over 6 cells of the glass alone, which PET-MAD quenched and r²SCAN relaxed. They are from PBE0 with 1/ε∞ of exact exchange, in one snapshot of PET-MAD's zero-point and 300 K vibrations. The channel's edges are HSE06's at r²SCAN's lattice, with the valence edge raised as spin–orbit coupling raises r²SCAN's. The code is our DFT code, but for the channel's lattice and spin–orbit shift and the glass's ε∞, which are VASP's.", "check_against_measurements": {"summary": "This method failed its check, against internal photoemission from one group on 12 channels and photoemission from seven groups on silicon. Between channels, a change in the insulator's conduction edge over the channel's valence edge was 0.68 eV off (root mean square), where 0.5 was allowed and predicting no change gives 0.70. A change of insulator was 0.69 eV off for electrons, against 0.64, and 0.87 for holes, against 0.92. Without silica, both were about twice as far off as predicting no change. Against internal photoemission, the conduction edges of insulators other than silica lay 0.5 eV too low on silicon, on average, and 0.5 eV too high on germanium. Barriers for holes were 0.7 eV too high on average, and Al₂O₃'s and HfO₂'s on silicon 0.9 to 2.3 eV too high. Nine of the alloy channels weren't compared, SiGe among them. The channel's gap, which the barrier for electrons subtracts, is unchecked, as are the density, the permittivity and the bonds.", "properties": {}}, "caveats": ["The potential feels no long-range field, and it sets where the ions near the interface end up, and so the interface's dipole. Melting eight pairs again in r²SCAN moved their mean barriers by up to 0.7 eV, and the standard errors leave that out.", "A stack has a gap if r²SCAN gives it over 0.3 eV at its one k-point. The others are averaged in, and the mean is unsound if they are the majority.", "By our own rule, a cell is partly crystallised if its cations' strongest Bragg peak is over half a perfect crystal's. Glassy ones have 0.15 to 0.4 of it, and some lie between.", "The hybrid's gaps of these glasses can miss those of real films by about 2 eV either way. Silica's is 9.9 eV against a measured 8.9 (Afanas'ev and Stesmans, 2000)."], "this_stack": {"electron_barrier_ev": 1.558, "hole_barrier_ev": 3.147, "r2scan_gap_at_one_k_point_ev": 1.754}, "mean_of_all_stacks": {"electron_barrier_ev": 1.857, "hole_barrier_ev": 2.849, "percent_with_a_gap": 100.0}, "partly_crystallised": false, "strongest_bragg_peak_of_the_cations": 0.219, "mean_atom_of_the_channel_faces": {"bonds_to_insulator_anions": 2.188, "bonds_to_insulator_cations": 0.188, "bonds_along_the_face": 0.0, "share_with_under_four_bonds": 0.0}, "largest_force_left_ev_angstrom": 0.122, "quench_ps": 13.8, "structure_from_learned_potential": {"lattice_angstrom": [[11.771, 0.0, 0.0], [0.0, 11.771, 0.0], [0.0, 0.0, 29.828]], "sites_fractional": [["Al", 0.048, 0.972, 0.5112], ["In", 0.2292, 0.2284, 0.4919], ["Al", 0.9682, 0.4912, 0.493], ["In", 0.3074, 0.7709, 0.4832], ["Al", 0.4981, 0.0123, 0.4978], ["In", 0.7467, 0.2292, 0.4784], ["Al", 0.5293, 0.5153, 0.4978], ["In", 0.7818, 0.7836, 0.496], ["As", 0.1135, 0.3823, 0.4475], ["As", 0.3833, 0.1263, 0.4447], ["As", 0.1334, 0.873, 0.4452], ["As", 0.4188, 0.6258, 0.4381], ["As", 0.609, 0.3737, 0.4436], ["As", 0.9087, 0.1091, 0.4463], ["As", 0.623, 0.884, 0.446], ["As", 0.8863, 0.6353, 0.4432], ["Al", 0.0007, 0.2499, 0.3967], ["In", 0.2524, 0.0033, 0.3932], ["Al", 0.0066, 0.7545, 0.395], ["In", 0.2568, 0.505, 0.3972], ["Al", 0.4976, 0.2514, 0.3944], ["In", 0.7583, 0.0056, 0.3956], ["Al", 0.5172, 0.7611, 0.3928], ["In", 0.7495, 0.5014, 0.3959], ["As", 0.1142, 0.125, 0.3453], ["As", 0.3858, 0.375, 0.3453], ["As", 0.1142, 0.625, 0.3453], ["As", 0.3858, 0.875, 0.3453], ["As", 0.6142, 0.125, 0.3453], ["As", 0.8858, 0.375, 0.3453], ["As", 0.6142, 0.625, 0.3453], ["As", 0.8858, 0.875, 0.3453], ["Al", 0.0, 0.0, 0.296], ["In", 0.25, 0.25, 0.296], ["Al", 0.0, 0.5, 0.296], ["In", 0.25, 0.75, 0.296], ["Al", 0.5, 0.0, 0.296], ["In", 0.75, 0.25, 0.296], ["Al", 0.5, 0.5, 0.296], ["In", 0.75, 0.75, 0.296], ["As", 0.1142, 0.375, 0.2466], ["As", 0.3858, 0.125, 0.2466], ["As", 0.1142, 0.875, 0.2466], ["As", 0.3858, 0.625, 0.2466], ["As", 0.6142, 0.375, 0.2466], ["As", 0.8858, 0.125, 0.2466], ["As", 0.6142, 0.875, 0.2466], ["As", 0.8858, 0.625, 0.2466], ["Al", 0.0, 0.25, 0.1973], ["In", 0.25, 0.0, 0.1973], ["Al", 0.0, 0.75, 0.1973], ["In", 0.25, 0.5, 0.1973], ["Al", 0.5, 0.25, 0.1973], ["In", 0.75, 0.0, 0.1973], ["Al", 0.5, 0.75, 0.1973], ["In", 0.75, 0.5, 0.1973], ["As", 0.1142, 0.125, 0.148], ["As", 0.3858, 0.375, 0.148], ["As", 0.1142, 0.625, 0.148], ["As", 0.3858, 0.875, 0.148], ["As", 0.6142, 0.125, 0.148], ["As", 0.8858, 0.375, 0.148], ["As", 0.6142, 0.625, 0.148], ["As", 0.8858, 0.875, 0.148], ["Al", 0.0014, 0.9978, 0.0999], ["In", 0.244, 0.2577, 0.099], ["Al", 0.9977, 0.5069, 0.0967], ["In", 0.2479, 0.7482, 0.0931], ["Al", 0.4958, 0.0012, 0.1], ["In", 0.7402, 0.2584, 0.0992], ["Al", 0.4904, 0.5034, 0.0965], ["In", 0.7494, 0.7504, 0.0997], ["As", 0.1118, 0.3824, 0.0471], ["As", 0.3772, 0.1246, 0.052], ["As", 0.1032, 0.8786, 0.0436], ["As", 0.3692, 0.607, 0.0414], ["As", 0.6029, 0.377, 0.046], ["As", 0.8812, 0.1265, 0.0574], ["As", 0.6057, 0.8708, 0.0532], ["As", 0.8846, 0.6358, 0.0459], ["Al", 0.9824, 0.2539, 0.0069], ["In", 0.2092, 0.044, 0.0028], ["Al", 0.9674, 0.7783, 0.9896], ["In", 0.2491, 0.453, 0.9812], ["Al", 0.4716, 0.2568, 0.0003], ["In", 0.7583, 0.988, 0.013], ["Al", 0.4991, 0.7394, 0.0026], ["In", 0.7268, 0.5258, 0.0031], ["O", 0.2448, 0.5949, 0.8408], ["Hf", 0.6151, 0.7287, 0.7621], ["O", 0.8833, 0.1527, 0.8192], ["O", 0.1823, 0.5061, 0.9181], ["Hf", 0.4341, 0.7664, 0.668], ["O", 0.8681, 0.88, 0.9713], ["Hf", 0.8426, 0.3729, 0.914], ["O", 0.6443, 0.5516, 0.5311], ["O", 0.681, 0.0486, 0.8688], ["Hf", 0.3202, 0.0661, 0.6781], ["O", 0.7305, 0.2561, 0.8964], ["Hf", 0.0695, 0.2005, 0.6947], ["O", 0.761, 0.23, 0.5532], ["O", 0.4849, 0.8503, 0.7277], ["O", 0.3597, 0.4419, 0.6116], ["O", 0.0444, 0.7137, 0.7209], ["Hf", 0.4779, 0.8919, 0.5829], ["O", 0.7793, 0.7429, 0.7416], ["O", 0.6996, 0.8044, 0.9087], ["Hf", 0.9709, 0.3335, 0.8154], ["O", 0.7192, 0.0551, 0.9506], ["Hf", 0.978, 0.0124, 0.8271], ["O", 0.1028, 0.3113, 0.6426], ["O", 0.4981, 0.0945, 0.7016], ["O", 0.0029, 0.0313, 0.6919], ["Hf", 0.8751, 0.749, 0.8058], ["Hf", 0.1059, 0.1874, 0.5855], ["Hf", 0.731, 0.571, 0.5864], ["O", 0.4656, 0.0535, 0.5585], ["Hf", 0.7105, 0.4915, 0.8158], ["O", 0.2494, 0.0786, 0.936], ["O", 0.4264, 0.834, 0.9693], ["Hf", 0.6377, 0.653, 0.91], ["Hf", 0.5233, 0.0109, 0.8356], ["O", 0.3367, 0.2454, 0.836], ["Hf", 0.1002, 0.8946, 0.7352], ["O", 0.7206, 0.6811, 0.8226], ["Hf", 0.1363, 0.6766, 0.6635], ["O", 0.9732, 0.0913, 0.6051], ["O", 0.9597, 0.8805, 0.7762], ["O", 0.525, 0.1984, 0.8686], ["Hf", 0.2191, 0.3958, 0.8576], ["O", 0.1689, 0.5617, 0.6105], ["O", 0.4131, 0.4515, 0.7944], ["O", 0.7127, 0.9378, 0.6815], ["O", 0.9004, 0.2299, 0.6683], ["O", 0.2248, 0.1751, 0.7257], ["Hf", 0.0576, 0.7324, 0.548], ["O", 0.5228, 0.2603, 0.5957], ["O", 0.6104, 0.3488, 0.8187], ["Hf", 0.3859, 0.8473, 0.9064], ["Hf", 0.6291, 0.0112, 0.7326], ["Al", 0.3721, 0.3002, 0.5993], ["O", 0.3604, 0.314, 0.9682], ["O", 0.1381, 0.0664, 0.8528], ["O", 0.5714, 0.7859, 0.629], ["O", 0.6513, 0.3218, 0.7012], ["O", 0.6205, 0.1056, 0.5035], ["Hf", 0.7119, 0.2058, 0.8266], ["Hf", 0.8358, 0.0676, 0.6618], ["O", 0.3728, 0.0296, 0.7986], ["Hf", 0.8816, 0.624, 0.7061], ["O", 0.604, 0.119, 0.7884], ["Hf", 0.8032, 0.9404, 0.9096], ["O", 0.2164, 0.6864, 0.5351], ["O", 0.6797, 0.1425, 0.6379], ["O", 0.0252, 0.7015, 0.8416], ["O", 0.9296, 0.5956, 0.7739], ["Al", 0.4647, 0.332, 0.8342], ["O", 0.5285, 0.6475, 0.7038], ["O", 0.391, 0.4259, 0.8758], ["O", 0.4362, 0.6753, 0.7839], ["O", 0.303, 0.6661, 0.6865], ["O", 0.2732, 0.9523, 0.7282], ["O", 0.1783, 0.0829, 0.6382], ["Hf", 0.1258, 0.6645, 0.8957], ["O", 0.213, 0.5317, 0.7461], ["O", 0.5211, 0.1805, 0.9541], ["O", 0.623, 0.9009, 0.7868], ["O", 0.4642, 0.4269, 0.7002], ["O", 0.1142, 0.9095, 0.5613], ["O", 0.0288, 0.7027, 0.9467], ["O", 0.2111, 0.2765, 0.905], ["Hf", 0.5439, 0.2316, 0.6642], ["O", 0.8046, 0.4718, 0.7038], ["Hf", 0.1098, 0.6157, 0.7864], ["O", 0.1339, 0.2725, 0.8154], ["O", 0.8526, 0.4497, 0.5966], ["Hf", 0.3261, 0.5782, 0.5774], ["O", 0.9521, 0.0405, 0.8982], ["O", 0.2629, 0.2522, 0.563], ["O", 0.0931, 0.0408, 0.774], ["O", 0.0087, 0.3196, 0.5655], ["O", 0.1998, 0.7865, 0.7784], ["O", 0.0056, 0.5506, 0.666], ["O", 0.466, 0.6883, 0.8976], ["Al", 0.6322, 0.1452, 0.9159], ["O", 0.8838, 0.9127, 0.6315], ["Hf", 0.3693, 0.1872, 0.9112], ["O", 0.7997, 0.3338, 0.7867], ["O", 0.8664, 0.8839, 0.85], ["Hf", 0.6206, 0.4951, 0.6918], ["O", 0.7645, 0.7364, 0.5656], ["O", 0.3945, 0.9337, 0.6417], ["O", 0.3836, 0.7285, 0.6011], ["O", 0.2309, 0.7911, 0.9023], ["Hf", 0.3799, 0.5402, 0.7363], ["O", 0.6455, 0.5509, 0.7591], ["O", 0.037, 0.7489, 0.6127], ["Hf", 0.8183, 0.3006, 0.7193], ["O", 0.0763, 0.4704, 0.8251], ["O", 0.0059, 0.5624, 0.5443], ["O", 0.4388, 0.8534, 0.8381], ["O", 0.1483, 0.8535, 0.67], ["O", 0.6184, 0.5115, 0.627], ["O", 0.7839, 0.6722, 0.651], ["O", 0.9835, 0.2891, 0.8858], ["Hf", 0.0868, 0.1517, 0.9094], ["Hf", 0.0342, 0.4562, 0.6103], ["Hf", 0.7366, 0.8278, 0.6238], ["Hf", 0.0534, 0.9379, 0.6236], ["O", 0.8535, 0.4493, 0.8523], ["O", 0.4366, 0.0152, 0.8958], ["O", 0.6468, 0.9519, 0.5836], ["O", 0.9903, 0.2914, 0.7442], ["O", 0.3707, 0.2176, 0.6509], ["O", 0.8589, 0.3958, 0.5029], ["O", 0.5894, 0.5395, 0.8597], ["O", 0.7661, 0.1227, 0.7243], ["O", 0.6012, 0.6504, 0.9767], ["O", 0.0688, 0.1578, 0.9777], ["O", 0.8911, 0.3385, 0.9758], ["O", 0.43, 0.8739, 0.5178], ["O", 0.4035, 0.51, 0.5266], ["O", 0.1055, 0.1118, 0.5232], ["Al", 0.8606, 0.337, 0.556], ["Hf", 0.2281, 0.136, 0.7953], ["Hf", 0.624, 0.1291, 0.5706], ["O", 0.9463, 0.8505, 0.5175], ["Hf", 0.4179, 0.5824, 0.8447], ["Hf", 0.3576, 0.8563, 0.7767], ["O", 0.7497, 0.5184, 0.9322]]}, "structure_after_r2scan": {"lattice_angstrom": [[11.771, 0.0, 0.0], [0.0, 11.771, 0.0], [0.0, 0.0, 29.828]], "sites_fractional": [["Al", 0.0476, 0.9693, 0.5119], ["In", 0.2282, 0.2247, 0.4928], ["Al", 0.9693, 0.4874, 0.4934], ["In", 0.3057, 0.7675, 0.4842], ["Al", 0.4991, 0.0071, 0.4978], ["In", 0.7476, 0.2293, 0.4783], ["Al", 0.5282, 0.5136, 0.4985], ["In", 0.7824, 0.7796, 0.4967], ["As", 0.1144, 0.3789, 0.4479], ["As", 0.3834, 0.1249, 0.4457], ["As", 0.1336, 0.8709, 0.4456], ["As", 0.418, 0.6241, 0.4387], ["As", 0.6072, 0.3718, 0.4443], ["As", 0.9088, 0.1087, 0.4465], ["As", 0.6239, 0.8788, 0.4469], ["As", 0.8869, 0.6329, 0.4438], ["Al", 0.0001, 0.2488, 0.3967], ["In", 0.2524, 0.0029, 0.3938], ["Al", 0.0062, 0.7536, 0.3953], ["In", 0.256, 0.5039, 0.3976], ["Al", 0.4967, 0.2498, 0.3945], ["In", 0.7577, 0.0043, 0.3965], ["Al", 0.5155, 0.7593, 0.3929], ["In", 0.7482, 0.5001, 0.3965], ["As", 0.1142, 0.125, 0.3453], ["As", 0.3858, 0.375, 0.3453], ["As", 0.1142, 0.625, 0.3453], ["As", 0.3858, 0.875, 0.3453], ["As", 0.6142, 0.125, 0.3453], ["As", 0.8858, 0.375, 0.3453], ["As", 0.6142, 0.625, 0.3453], ["As", 0.8858, 0.875, 0.3453], ["Al", 0.0, 0.0, 0.296], ["In", 0.25, 0.25, 0.296], ["Al", 0.0, 0.5, 0.296], ["In", 0.25, 0.75, 0.296], ["Al", 0.5, 0.0, 0.296], ["In", 0.75, 0.25, 0.296], ["Al", 0.5, 0.5, 0.296], ["In", 0.75, 0.75, 0.296], ["As", 0.1142, 0.375, 0.2466], ["As", 0.3858, 0.125, 0.2466], ["As", 0.1142, 0.875, 0.2466], ["As", 0.3858, 0.625, 0.2466], ["As", 0.6142, 0.375, 0.2466], ["As", 0.8858, 0.125, 0.2466], ["As", 0.6142, 0.875, 0.2466], ["As", 0.8858, 0.625, 0.2466], ["Al", 0.0, 0.25, 0.1973], ["In", 0.25, 0.0, 0.1973], ["Al", 0.0, 0.75, 0.1973], ["In", 0.25, 0.5, 0.1973], ["Al", 0.5, 0.25, 0.1973], ["In", 0.75, 0.0, 0.1973], ["Al", 0.5, 0.75, 0.1973], ["In", 0.75, 0.5, 0.1973], ["As", 0.1142, 0.125, 0.148], ["As", 0.3858, 0.375, 0.148], ["As", 0.1142, 0.625, 0.148], ["As", 0.3858, 0.875, 0.148], ["As", 0.6142, 0.125, 0.148], ["As", 0.8858, 0.375, 0.148], ["As", 0.6142, 0.625, 0.148], ["As", 0.8858, 0.875, 0.148], ["Al", 0.0003, 0.9984, 0.0998], ["In", 0.2444, 0.2572, 0.0993], ["Al", 0.9968, 0.507, 0.0969], ["In", 0.2471, 0.7483, 0.0936], ["Al", 0.4956, 0.0013, 0.1001], ["In", 0.7389, 0.2598, 0.1], ["Al", 0.4903, 0.5035, 0.0966], ["In", 0.7497, 0.7501, 0.1], ["As", 0.1094, 0.3807, 0.0476], ["As", 0.3773, 0.1246, 0.0516], ["As", 0.1019, 0.8779, 0.0436], ["As", 0.3667, 0.6064, 0.0416], ["As", 0.603, 0.3777, 0.0454], ["As", 0.8778, 0.1268, 0.0578], ["As", 0.6034, 0.8689, 0.0534], ["As", 0.8839, 0.6356, 0.0454], ["Al", 0.9804, 0.2519, 0.0078], ["In", 0.2095, 0.0429, 0.0033], ["Al", 0.9635, 0.7803, 0.9903], ["In", 0.2449, 0.4539, 0.9822], ["Al", 0.4677, 0.2603, 0.0008], ["In", 0.7535, 0.9892, 0.0138], ["Al", 0.4972, 0.7385, 0.003], ["In", 0.7243, 0.5287, 0.0027], ["O", 0.2392, 0.5945, 0.8418], ["Hf", 0.6096, 0.7258, 0.7647], ["O", 0.8779, 0.1492, 0.8189], ["O", 0.1776, 0.5068, 0.9188], ["Hf", 0.433, 0.7659, 0.6698], ["O", 0.8624, 0.8802, 0.9717], ["Hf", 0.8392, 0.3716, 0.9149], ["O", 0.6441, 0.5476, 0.532], ["O", 0.6771, 0.0493, 0.8697], ["Hf", 0.3187, 0.063, 0.6798], ["O", 0.7251, 0.257, 0.897], ["Hf", 0.0665, 0.1996, 0.6963], ["O", 0.7621, 0.2259, 0.5526], ["O", 0.481, 0.8485, 0.7307], ["O", 0.3618, 0.4366, 0.6121], ["O", 0.0383, 0.7109, 0.7218], ["Hf", 0.4767, 0.8885, 0.5838], ["O", 0.7728, 0.7379, 0.7442], ["O", 0.6895, 0.8084, 0.9086], ["Hf", 0.9661, 0.3313, 0.8161], ["O", 0.7126, 0.0569, 0.9515], ["Hf", 0.9723, 0.01, 0.8283], ["O", 0.1013, 0.3073, 0.6439], ["O", 0.499, 0.087, 0.7021], ["O", 0.0022, 0.0294, 0.6934], ["Hf", 0.8695, 0.7469, 0.8085], ["Hf", 0.1062, 0.1841, 0.5867], ["Hf", 0.7293, 0.5683, 0.5877], ["O", 0.467, 0.0487, 0.5578], ["Hf", 0.7053, 0.4877, 0.8175], ["O", 0.2464, 0.0766, 0.9356], ["O", 0.4219, 0.8327, 0.9704], ["Hf", 0.6351, 0.6536, 0.9093], ["Hf", 0.5198, 0.0087, 0.8368], ["O", 0.3319, 0.2431, 0.8375], ["Hf", 0.0953, 0.8914, 0.7369], ["O", 0.7163, 0.6759, 0.8268], ["Hf", 0.1337, 0.6713, 0.6657], ["O", 0.9742, 0.0881, 0.6062], ["O", 0.9542, 0.8765, 0.7775], ["O", 0.5204, 0.1974, 0.8692], ["Hf", 0.2141, 0.3944, 0.8585], ["O", 0.1687, 0.5557, 0.6125], ["O", 0.4018, 0.448, 0.7968], ["O", 0.7138, 0.9345, 0.6831], ["O", 0.8979, 0.2273, 0.6694], ["O", 0.2213, 0.1717, 0.7269], ["Hf", 0.0566, 0.7291, 0.5488], ["O", 0.5239, 0.2534, 0.5952], ["O", 0.6035, 0.3464, 0.8188], ["Hf", 0.3833, 0.8478, 0.9079], ["Hf", 0.6291, 0.0068, 0.7345], ["Al", 0.3737, 0.2949, 0.6001], ["O", 0.3545, 0.3145, 0.9689], ["O", 0.1323, 0.0668, 0.8537], ["O", 0.5704, 0.7874, 0.6314], ["O", 0.6478, 0.3194, 0.6984], ["O", 0.6212, 0.1017, 0.5023], ["Hf", 0.7068, 0.2039, 0.8277], ["Hf", 0.8368, 0.0634, 0.6634], ["O", 0.3682, 0.0286, 0.7998], ["Hf", 0.8777, 0.6215, 0.7078], ["O", 0.6003, 0.1162, 0.7893], ["Hf", 0.7967, 0.9413, 0.911], ["O", 0.216, 0.6834, 0.5366], ["O", 0.6824, 0.1346, 0.6367], ["O", 0.0204, 0.7007, 0.8435], ["O", 0.9251, 0.5938, 0.7758], ["Al", 0.4589, 0.3308, 0.8354], ["O", 0.5283, 0.6493, 0.7058], ["O", 0.3861, 0.4224, 0.878], ["O", 0.4309, 0.6715, 0.7864], ["O", 0.3017, 0.6647, 0.6881], ["O", 0.2691, 0.9487, 0.7292], ["O", 0.1787, 0.0777, 0.639], ["Hf", 0.1226, 0.6658, 0.897], ["O", 0.2048, 0.5317, 0.7463], ["O", 0.5162, 0.1853, 0.9542], ["O", 0.6245, 0.8979, 0.7887], ["O", 0.4579, 0.4311, 0.7032], ["O", 0.1131, 0.9067, 0.5618], ["O", 0.0246, 0.7062, 0.947], ["O", 0.2048, 0.2757, 0.9058], ["Hf", 0.5474, 0.22, 0.6631], ["O", 0.7994, 0.47, 0.7054], ["Hf", 0.1039, 0.6142, 0.7882], ["O", 0.1304, 0.2724, 0.8151], ["O", 0.8507, 0.4468, 0.5968], ["Hf", 0.3263, 0.5742, 0.5791], ["O", 0.9466, 0.0399, 0.8988], ["O", 0.264, 0.2474, 0.5638], ["O", 0.0891, 0.0369, 0.7756], ["O", 0.009, 0.3164, 0.5665], ["O", 0.1946, 0.7839, 0.7798], ["O", 0.0009, 0.5472, 0.6669], ["O", 0.4631, 0.6892, 0.898], ["Al", 0.6264, 0.1464, 0.9166], ["O", 0.884, 0.9099, 0.6319], ["Hf", 0.3647, 0.1886, 0.9125], ["O", 0.7936, 0.3315, 0.7872], ["O", 0.8601, 0.8828, 0.8515], ["Hf", 0.6142, 0.4937, 0.6937], ["O", 0.7647, 0.7325, 0.5667], ["O", 0.3913, 0.931, 0.6425], ["O", 0.3865, 0.7231, 0.6025], ["O", 0.229, 0.7918, 0.9023], ["Hf", 0.3728, 0.5408, 0.7391], ["O", 0.6402, 0.5475, 0.7612], ["O", 0.0394, 0.7445, 0.6134], ["Hf", 0.8137, 0.2986, 0.7199], ["O", 0.0715, 0.4686, 0.8261], ["O", 0.0068, 0.5589, 0.5447], ["O", 0.4368, 0.8525, 0.839], ["O", 0.1446, 0.8481, 0.672], ["O", 0.6154, 0.5156, 0.6291], ["O", 0.7835, 0.6718, 0.6523], ["O", 0.9788, 0.2857, 0.8857], ["Hf", 0.0816, 0.15, 0.9108], ["Hf", 0.0329, 0.4529, 0.6117], ["Hf", 0.7361, 0.8258, 0.625], ["Hf", 0.054, 0.9337, 0.6246], ["O", 0.8499, 0.4457, 0.8527], ["O", 0.4365, 0.0144, 0.8974], ["O", 0.6474, 0.9459, 0.5824], ["O", 0.9851, 0.2901, 0.7449], ["O", 0.3729, 0.2109, 0.6509], ["O", 0.8607, 0.3912, 0.5029], ["O", 0.5825, 0.5354, 0.8609], ["O", 0.7621, 0.1218, 0.7249], ["O", 0.5987, 0.6509, 0.9759], ["O", 0.0674, 0.1554, 0.9788], ["O", 0.8911, 0.3361, 0.9756], ["O", 0.4305, 0.8688, 0.518], ["O", 0.4025, 0.5091, 0.5274], ["O", 0.1051, 0.109, 0.5238], ["Al", 0.8612, 0.3337, 0.5565], ["Hf", 0.2231, 0.1342, 0.7969], ["Hf", 0.6261, 0.1231, 0.5694], ["O", 0.9457, 0.848, 0.5179], ["Hf", 0.4122, 0.5793, 0.8476], ["Hf", 0.3519, 0.8556, 0.7784], ["O", 0.7493, 0.5195, 0.9316]]}, "definitions": "The barrier for holes is the channel's valence edge less the insulator's, and that for electrons is the insulator's conduction edge less the channel's. By our own rule, the glass's valence edge passes over one filled level for every 20 anions, which in oxides usually puts it 0.2 to 0.7 eV under the highest, and with nitrogen can put it further. Its conduction edge passes over up to as many empty levels that are spread over fewer than ten atoms.", "run_times": ["r²SCAN and HSE06 on the channel's crystal in our DFT code (8 atoms): 322 s on 16 vCPUs (Intel Xeon).", "melt, quench and vibrations of the glass with PET-MAD, 6 runs (103 atoms): 2,058 to 2,235 s each on 4 vCPUs (AMD EPYC).", "r²SCAN relaxation of the glass in our DFT code, 6 runs (103 atoms): 117 to 565 s each on 16 vCPUs (AMD EPYC, Intel Xeon).", "levels of the glass in our DFT code, once with HSE06 and twice with dielectric-dependent PBE0, 6 runs (103 atoms): 446 to 1,844 s each on 16 vCPUs (AMD EPYC, Intel Xeon).", "melt and quench of the insulator on the channel with PET-MAD, 10 runs (230 atoms): 615 to 1,079 s each on 16 vCPUs (AMD EPYC, Intel Xeon).", "r²SCAN relaxation of the stack in our DFT code, 10 runs (230 atoms): 261 to 886 s each on 16 vCPUs (AMD EPYC, Intel Xeon)."]}